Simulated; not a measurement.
{"formula": "CuSiO3·H2O", "space_group": "R-3", "property": "the elastic constants, and the bulk, shear and Young's moduli", "method": {"name": "small strains, starting from the crystal as relaxed in r²SCAN+rVV10", "program": "our DFT code", "run_in": "r²SCAN+rVV10", "as_run": ["Our DFT code strained the relaxed crystal, in r²SCAN+rVV10."], "in_general": "The cell is strained slightly along each independent direction, its atoms are relaxed, and the elastic constants are read from the stresses, in the ground state's own method and magnetic order. The moduli are Hill's means for a dense polycrystal at 0 K. They say how a perfect crystal gives at first, and nothing of when it yields or breaks. Our DFT code, VASP or ABINIT gives the forces and stresses, and our own scripts fit the constants to them. Outside our DFT code they also relax the atoms, and they correct VASP's stress for its cutoff."}, "notes": ["Our DFT code strained the relaxed crystal, in r²SCAN+rVV10."], "structure": {"cell": {"a": 14.528, "c": 7.73}, "sites": [["Cu", "18f", 0.0026, 0.4056, 0.4352], ["H", "18f", 0.0275, 0.1523, 0.9548], ["H", "18f", 0.0626, 0.887, 0.1917], ["Si", "18f", 0.0417, 0.8245, 0.5414], ["O", "18f", 0.0198, 0.7192, 0.4353], ["O", "18f", 0.0451, 0.8626, 0.0722], ["O", "18f", 0.0661, 0.5581, 0.3827], ["O", "18f", 0.0715, 0.1804, 0.4153]], "relaxed_in": "r²SCAN+rVV10", "starting_structure": "a measured one from the Crystallography Open Database"}, "values": {"bulk_modulus_in_GPa": 101, "shear_modulus_in_GPa": 44, "Young's_modulus_in_GPa": 114}, "notes_on_the_results": {"notes": ["Elastic constants in GPa (atoms relaxed under strains of about 1%, x along a and y in the plane of a and b): C₁₁ = 162, C₁₂ = 76.6, C₁₃ = 64.0, C₃₃ = 178, C₄₄ = 43.5, C₁₄ = 12.0, C₁₅ = 5.5.", "A polycrystal, by Hill's mean: bulk modulus 101 GPa, shear modulus 43.6 GPa, Young's modulus 114 GPa, Poisson's ratio 0.31."]}, "run_times": {"this_calculation": ["Our DFT code, r²SCAN+rVV10 relaxation in a fixed cell for the elastic constants, 5 runs (96 atoms, 3×3×3 k-mesh, spin-polarised): from 34 s (1 step) to 2.5 min (6 steps) on 16 vCPUs, summing to 8.8 min."]}}